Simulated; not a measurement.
{"series": "Loss of a proton from Co(III) with 1 × L-tartrate, at a net charge of q", "what_changes": "the net charge q, by protons", "about": "These values are gathered from the members' own records, and the series may have further members that aren't given here. A pair of members is compared in the methods that have both. The methods disagree on it if two put it in opposite orders, each by more than any stated margin, and it's otherwise too close to tell if one is within that margin. Signs are counted likewise. A percentage is null where the mean size is within the margin. Agreement between methods doesn't show that they're right.", "quantities": [{"quantity": "pKa, with 12 outer waters", "methods_and_checks": ["Single points in def2-TZVPD and SMD water, with any CCSD(T) in a local approximation (DLPNO) and near its basis limit, on B3LYP-D4's structures and vibrations of the lowest forms that a learned potential proposed, at 25 °C. Any CCSD(T) has ωB97M-V's outer waters. All methods share their arrangements, which scatter by about 6 kJ/mol a solute, so small differences between members may be chance. Against 183 pKa values of complexes and oxoacids that were measured, or follow from measured constants, ωB97M-V's values with 12 outer waters were 1.6 powers of ten off on average (26% of their mean size), with a mean error of −0.3. The other methods' average misses were: PBE0-D3(BJ) 2.2, r²SCAN-D4 2.6, CCSD(T) 2.1 (on 81). Between like-charged cases that differ only in the ion or the ligand, the 1548 changes were off by 55% of their measured mean size, and 90% of the 1221 of a power of ten or more had the right sign. Within one oxidation state, the 563 changes were off by 80% of their measured mean size, and 85% of the 362 of a power of ten or more had the right sign. The check of ωB97M-V, whose marks were 2 powers of ten, 50% and 85%, was missed. "], "members": [{"member": "q = +2", "note": "[Co(C₄H₅O₆)(H₂O)₄]²⁺ ⇌ [Co(C₄H₄O₆)(H₂O)₄]⁺ + H⁺.", "ωB97M-V": 1.3, "PBE0-D3(BJ)": 0.3, "r²SCAN-D4": -0.2}, {"member": "q = +1", "note": "[Co(C₄H₄O₆)(H₂O)₄]⁺ ⇌ [Co(C₄H₃O₆)(H₂O)₃] + H₂O + H⁺.", "ωB97M-V": 2.2, "PBE0-D3(BJ)": 0.3, "r²SCAN-D4": 0.7}], "agreement": {"margin": 0.5, "all methods": {"on_each_member's_sign": {"agree": 0, "disagree": 0, "too_close_to_tell": 2}, "on_each_pair's_order": {"agree": 0, "disagree": 0, "too_close_to_tell": 1}}, "PBE0-D3(BJ) against ωB97M-V": {"on_each_member's_sign": {"agree": 0, "disagree": 0, "too_close_to_tell": 2}, "on_each_pair's_order": {"agree": 0, "disagree": 0, "too_close_to_tell": 1}, "mean_difference": -1.45, "mean_absolute_difference_as_percent_of_the_mean_size": 82.9, "mean_absolute_difference_in_changes_between_members_as_percent_of_their_mean_size": 100.0}, "r²SCAN-D4 against ωB97M-V": {"on_each_member's_sign": {"agree": 1, "disagree": 0, "too_close_to_tell": 1}, "on_each_pair's_order": {"agree": 1, "disagree": 0}, "mean_difference": -1.5, "mean_absolute_difference_as_percent_of_the_mean_size": 85.7, "mean_absolute_difference_in_changes_between_members_as_percent_of_their_mean_size": 0.0}}}, {"quantity": "pKa, with no outer waters", "methods_and_checks": ["Single points in def2-TZVPD and SMD water, with any CCSD(T) in a local approximation (DLPNO) and near its basis limit, on B3LYP-D4's structures and vibrations of the lowest forms that a learned potential proposed, at 25 °C. Each species' form was chosen by ωB97M-V, allowing for outer waters, and so needn't be its lowest without them, or in another method. Against 184 pKa values of complexes and oxoacids that were measured, or follow from measured constants, ωB97M-V's values with no outer waters were 3.7 powers of ten off on average (61% of their mean size), with a mean error of −1.6. The other methods' average misses were: PBE0-D3(BJ) 3.7, r²SCAN-D4 3.6, LC-ωPBE-D3(BJ) 3.8, CCSD(T) 4.3 (on 98). Between like-charged cases that differ only in the ion or the ligand, the 1583 changes were off by 91% of their measured mean size, and 87% of the 1256 of a power of ten or more had the right sign. Within one oxidation state, the 564 changes were off by 118% of their measured mean size, and 85% of the 363 of a power of ten or more had the right sign. The check of ωB97M-V, whose marks were 2 powers of ten, 50% and 85%, was missed. "], "members": [{"member": "q = +2", "note": "[Co(C₄H₅O₆)(H₂O)₄]²⁺ ⇌ [Co(C₄H₄O₆)(H₂O)₄]⁺ + H⁺.", "ωB97M-V": -9.2, "PBE0-D3(BJ)": -6.8, "r²SCAN-D4": -8.6, "LC-ωPBE-D3(BJ)": -6.5}, {"member": "q = +1", "note": "[Co(C₄H₄O₆)(H₂O)₄]⁺ ⇌ [Co(C₄H₃O₆)(H₂O)₃] + H₂O + H⁺.", "ωB97M-V": -4.0, "PBE0-D3(BJ)": -1.6, "r²SCAN-D4": -2.8, "LC-ωPBE-D3(BJ)": -2.1}], "agreement": {"margin": 0.5, "all methods": {"on_each_member's_sign": {"agree": 2, "disagree": 0}, "on_each_pair's_order": {"agree": 1, "disagree": 0}}, "PBE0-D3(BJ) against ωB97M-V": {"on_each_member's_sign": {"agree": 2, "disagree": 0}, "on_each_pair's_order": {"agree": 1, "disagree": 0}, "mean_difference": 2.4, "mean_absolute_difference_as_percent_of_the_mean_size": 36.4, "mean_absolute_difference_in_changes_between_members_as_percent_of_their_mean_size": 0.0}, "r²SCAN-D4 against ωB97M-V": {"on_each_member's_sign": {"agree": 2, "disagree": 0}, "on_each_pair's_order": {"agree": 1, "disagree": 0}, "mean_difference": 0.9, "mean_absolute_difference_as_percent_of_the_mean_size": 13.6, "mean_absolute_difference_in_changes_between_members_as_percent_of_their_mean_size": 11.5}, "LC-ωPBE-D3(BJ) against ωB97M-V": {"on_each_member's_sign": {"agree": 2, "disagree": 0}, "on_each_pair's_order": {"agree": 1, "disagree": 0}, "mean_difference": 2.3, "mean_absolute_difference_as_percent_of_the_mean_size": 34.8, "mean_absolute_difference_in_changes_between_members_as_percent_of_their_mean_size": 15.4}}}]}